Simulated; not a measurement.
{"formula": "LiGeSbSe3", "space_group": "P3m1", "property": "effective masses", "method": {"name": "r²SCAN without spin–orbit coupling or phonons, as the bare bands' conductivity masses, averaged over each edge's carriers at 300 K", "program": "The DFT code and BoltzTraP2 26.3.1", "known_error": "In our tests against HSE06 with spin–orbit coupling, r²SCAN's mean masses were 8% off for the electrons of 12 semiconductors and 13% off for the holes of nine, which were mostly too light."}, "notes": ["A carrier's mass is the harmonic mean over directions.", "The distance to the next band is the least at one k-point, among the states within 0.1 eV of the edge.", "Spin–orbit coupling on its heavy atoms can change the masses markedly.", "Coordinates of k are in the reciprocal axes of the conventional cell.", "The remaining notes are on the crystal's structure and ground state.", "With spin–orbit coupling a gap in r²SCAN is usually too narrow, so it needn't be nearer the real one than the gap without."], "caution": "The crystal's structure or ground state is in some doubt; see the notes after the results.", "structure": {"cell": {"a": 4.007, "c": 10.026}, "sites": [["Li", "1a", 0, 0, 0], ["Ge", "1b", "1/3", "2/3", 0.3118], ["Sb", "1c", "2/3", "1/3", 0.6759], ["Se", "1a", 0, 0, 0.5093], ["Se", "1b", "1/3", "2/3", 0.8499], ["Se", "1c", "2/3", "1/3", 0.1741]], "relaxed_in": "r²SCAN", "starting_structure": "a calculated one, made by putting other elements into a structure from the Materials Project or the Crystallography Open Database and relaxing it with the learned potential PET-OMat"}, "values": {"electron_mass_mₑ": 0.3, "electron_masses_by_direction_mₑ": {"in the ab plane": 0.21, "along c": 4.4}, "electron_density_of_states_mass_mₑ": 0.48, "effective_density_of_conduction_states_at_300_K_per_cm3": 8.3e+18, "conduction_bottom_at": "Γ", "distance_to_the_next_conduction_band_eV": 0.57, "hole_mass_mₑ": 0.61, "hole_masses_by_direction_mₑ": {"in the ab plane": 0.58, "along c": 0.69}, "hole_density_of_states_mass_mₑ": 1.5, "effective_density_of_valence_states_at_300_K_per_cm3": 4.4e+19, "valence_top_at": "near k = (0.04, 0.01, 0)", "distance_to_the_next_valence_band_eV": 0.72}, "ground_state": {"method": "r²SCAN", "program": "dft", "energy_above_hull_meV_per_atom": 64, "magnetic_order": "none"}, "notes_on_the_results": {"notes": ["The remaining notes are on the crystal's structure and ground state.", "Without spin–orbit coupling, a narrow gap in r²SCAN of a compound of Sb, Te, Hg or Tl can be too wide as well as too narrow."]}, "run_times": {"this_property": ["r²SCAN single point with band energies, 5 runs (6 atoms, 192 k-points): from 5 s (bands at 1 k-point) to 15 s (bands at 251 k-points) on 4 vCPUs (AMD EPYC), summing to 56 s.", "r²SCAN single point with band energies, 2 runs (6 atoms, 192 k-points, bands at 320 k-points): 5 to 15 s each on 16 vCPUs.", "BoltzTraP2, band interpolation and Boltzmann transport (6 atoms, 3 bands, 721 irreducible k-points): 35 s on 4 vCPUs (AMD EPYC).", "Together these used 11 vCPU-minutes."]}}